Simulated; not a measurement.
{"formula": "WO3", "space_group": "P2_12_12_1", "property": "elastic stiffness", "method": {"name": "r²SCAN, from the stresses under strains of about 1% with the atoms relaxed, at 0 K", "program": "dft", "known_error": "In our tests of r²SCAN on semiconductors and insulators without moments, the bulk modulus was typically 6% from the measured one (167 crystals), and the shear modulus 4%, mostly too high (57)."}, "notes": ["The constants are the independent ones, in Voigt's notation, with x along a and y in the plane of a and b.", "The first three moduli are a polycrystal's, as Hill's means of Reuss's and Voigt's bounds, and they give the sound speeds and the Debye temperature. The hydrostatic bulk modulus is a single crystal's, in the limit of zero pressure. The minimum conductivity is Cahill's estimate of what vibrations alone would carry in the same solid fully disordered, at high temperature, and isn't the crystal's.", "An elastically stable crystal can still have unstable vibrations.", "The values leave out spin–orbit coupling.", "The remaining notes are on the crystal's structure and ground state.", "The gap in r²SCAN is typically 20 to 30% too narrow, by our tests."], "values": {"bulk_modulus_GPa": 42.8, "shear_modulus_GPa": 51.3, "young_modulus_GPa": 110, "poisson_ratio": 0.07, "elastically_stable": true, "elastic_constants_GPa": {"C11": 84.6, "C12": -7.7, "C13": 2.5, "C22": 151, "C23": 44.2, "C33": 94.6, "C44": 56.9, "C55": 63.5, "C66": 48.3}, "density_g_per_cm3": 7.24, "hydrostatic_bulk_modulus_GPa": 40.1, "bulk_modulus_bounds_GPa": [40.1, 45.4], "shear_modulus_bounds_GPa": [49.4, 53.2], "universal_anisotropy_index": 0.52, "bulk_over_shear_modulus": 0.83, "young_moduli_along_x_y_z_GPa": [83.9, 130, 81.4], "linear_compressibilities_along_x_y_z_per_TPa": [12.0, 4.9, 7.96], "longitudinal_sound_speed_km_per_s": 3.92, "transverse_sound_speed_km_per_s": 2.66, "mean_sound_speed_km_per_s": 2.9, "debye_temperature_K": 365, "minimum_lattice_thermal_conductivity_W_per_m_K": 0.92}, "measured": ["Measured on WO3 (phase not stated): Debye temperature 380 K (1 to 55 K, calorimetric, heat capacity).", "Measured on WO3 (P21/c): bulk modulus 27 GPa.", "Measured on WO3 (monoclinic, P21/c): density 7.2 g/cm³.", "Measured on WO3 (P21/c): density 7.16 g/cm³ (crystalline, approximate)."], "structure": {"cell": {"a": 5.196, "b": 5.287, "c": 7.736}, "sites": [["W", "4a", 0.2348, 0.0028, 0.0361], ["O", "4a", 0.0364, 0.2873, 0.0329], ["O", "4a", 0.0306, 0.2789, 0.467], ["O", "4a", 0.1845, 0.0078, 0.7559]], "relaxed_in": "r²SCAN", "starting_structure": "a calculated one from the Alexandria database"}, "ground_state": {"method": "r²SCAN", "program": "dft", "energy_above_hull_meV_per_atom": 0, "magnetic_order": "none"}, "run_times": {"this_property": ["r²SCAN relaxation in a fixed cell for the elastic constants, 7 runs (16 atoms, 90 k-points): from 16 s (5 steps) to 29 s (6 steps) on 16 vCPUs (AMD EPYC), summing to 2.4 min."]}}